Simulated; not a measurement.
{"material": "amorphous Al₀.₅Zr₀.₅O₁.₅N₀.₁₇ on 4H-SiC", "family": "amorphous insulators on GaN and silicon carbide", "design": {"channel": "4H-SiC", "host": "Zr", "guest": "Al", "share": 0.5, "nitrogen": 0.1}, "what": "one cell of amorphous Al₀.₅Zr₀.₅O₁.₅N₀.₁₇", "formula": "Al21Zr21N7O63", "method": "Quenched from the melt with the learned potential PET-MAD, which also gave the vibrations, and relaxed with its cell in r²SCAN (our DFT code). The gap with vibrations is from one snapshot, so its difference from the gap at rest is noisy. A gap is at Γ. It passes over one filled level for every 20 anions, and up to as many empty ones that are spread over fewer than ten atoms. The optical permittivity is from r²SCAN in VASP.", "check_against_measurements": {"summary": "Barriers for holes were compared with 18 photoemission values from three groups, mostly of simple oxides on GaN. A change of insulator within one group's values was 0.63 eV off, against 1.03 eV for predicting no change, but among the metal oxides alone it was hardly better than predicting no change. Barriers for electrons failed the same check (1.6 eV off, no better than no change), and oxynitrides, the interface's own dipole and the other properties are unchecked.", "properties": {"barrier for holes": {"bar": "missed, with an error in a change of 0.63 eV, where 0.5 was allowed and predicting no change gives 1.03", "least_change_taken_as_resolved": "0.65 eV"}}, "failed": {"barrier for electrons": "an error in a change of 1.63 eV, against a bar of 0.50 and 1.60 for predicting no change"}}, "known_limit": "Against 12 measured cases on GaN and SiC, ten of this method's conduction edges were within about 0.8 eV, as often high as low. MgO's was about 3 eV too low, and that of an oxide of Al and Ti 1.5 eV too high. So a change in the barrier for electrons between insulators was no better than predicting none.", "caveats": ["By our own rule, a cell is partly crystallised if its cations' strongest Bragg peak is over half a perfect crystal's. Glassy ones have 0.15 to 0.4 of it, and some lie between.", "The hybrid's gaps of these glasses can miss those of real films by about 2 eV either way. Silica's is 9.9 eV against a measured 8.9 (Afanas'ev and Stesmans, 2000), and MgO's barriers on GaN are 2.3 eV for holes and 0.1 for electrons, against a measured 1.2 and 2.8 (Supardan and colleagues, 2019)."], "quench_ps": 13.8, "partly_crystallised": false, "density_g_cm3": 4.053, "optical_permittivity_zz": 3.676, "gap_ev": {"r2scan": 3.79, "hse06": 4.697, "dielectric_dependent_pbe0": 5.647, "dielectric_dependent_pbe0_with_vibrations": 5.671}, "cations": {"Al": {"anions_around": 4.381, "median_bond_angstrom": 1.818}, "Zr": {"anions_around": 5.952, "median_bond_angstrom": 2.126}}, "largest_force_left_ev_angstrom": 0.07, "structure_from_learned_potential": {"lattice_angstrom": [[11.378, 0.0, 0.0], [0.0, 11.378, 0.0], [0.0, 0.0, 11.378]], "sites_fractional": [["O", 0.4673, 0.3478, 0.1318], ["Al", 0.4841, 0.0269, 0.9232], ["Al", 0.6571, 0.945, 0.7894], ["Al", 0.2125, 0.1131, 0.3024], ["Zr", 0.8127, 0.2126, 0.6862], ["O", 0.2467, 0.0271, 0.171], ["O", 0.0176, 0.0621, 0.0656], ["O", 0.4758, 0.6881, 0.533], ["Zr", 0.2978, 0.8645, 0.0933], ["N", 0.6063, 0.9184, 0.9412], ["O", 0.2408, 0.826, 0.9259], ["Zr", 0.5185, 0.1811, 0.6944], ["Al", 0.9555, 0.5792, 0.3356], ["O", 0.5595, 0.1303, 0.3887], ["O", 0.6785, 0.2616, 0.232], ["O", 0.0516, 0.4409, 0.2945], ["O", 0.9526, 0.4928, 0.8936], ["O", 0.1146, 0.4943, 0.036], ["O", 0.7933, 0.5414, 0.0329], ["Al", 0.2225, 0.9319, 0.5362], ["Zr", 0.8198, 0.4446, 0.5103], ["Zr", 0.5645, 0.5955, 0.3929], ["Al", 0.9921, 0.3006, 0.2358], ["Al", 0.9033, 0.7698, 0.1182], ["O", 0.2444, 0.8353, 0.4107], ["O", 0.0621, 0.8898, 0.5259], ["Zr", 0.1737, 0.8195, 0.7745], ["O", 0.766, 0.1098, 0.0304], ["O", 0.7192, 0.0138, 0.2638], ["Al", 0.9371, 0.7355, 0.8309], ["O", 0.8111, 0.9676, 0.4738], ["Zr", 0.9147, 0.9573, 0.6281], ["O", 0.0801, 0.6661, 0.8145], ["O", 0.6837, 0.3525, 0.0028], ["O", 0.6416, 0.7524, 0.3708], ["O", 0.2834, 0.7853, 0.6329], ["Zr", 0.6012, 0.8083, 0.0735], ["N", 0.7983, 0.0181, 0.7724], ["Zr", 0.3053, 0.6713, 0.4656], ["O", 0.5312, 0.1711, 0.9715], ["Zr", 0.911, 0.0863, 0.9081], ["O", 0.9803, 0.5094, 0.489], ["Al", 0.6841, 0.2102, 0.9398], ["Zr", 0.4368, 0.541, 0.1292], ["O", 0.5357, 0.6576, 0.0122], ["O", 0.4595, 0.8634, 0.1542], ["O", 0.338, 0.0189, 0.9724], ["N", 0.2683, 0.2795, 0.979], ["Zr", 0.0701, 0.8339, 0.3514], ["Al", 0.1175, 0.1092, 0.7191], ["O", 0.1579, 0.2981, 0.4513], ["O", 0.4337, 0.4704, 0.9541], ["O", 0.2355, 0.5235, 0.5086], ["O", 0.9114, 0.3775, 0.127], ["O", 0.1526, 0.7991, 0.1827], ["Al", 0.9807, 0.0421, 0.2136], ["Zr", 0.1687, 0.6161, 0.1805], ["O", 0.9982, 0.8657, 0.7636], ["O", 0.6848, 0.5622, 0.5379], ["O", 0.3997, 0.62, 0.3208], ["O", 0.8198, 0.681, 0.7499], ["O", 0.9732, 0.6293, 0.1634], ["N", 0.974, 0.1189, 0.6492], ["O", 0.1201, 0.6476, 0.351], ["Zr", 0.194, 0.1156, 0.0223], ["O", 0.668, 0.1419, 0.5909], ["O", 0.2108, 0.2292, 0.6937], ["Al", 0.121, 0.4454, 0.4425], ["Zr", 0.5051, 0.2806, 0.2922], ["Al", 0.2676, 0.3174, 0.8131], ["N", 0.5, 0.0128, 0.7556], ["O", 0.819, 0.4031, 0.6855], ["O", 0.5375, 0.4109, 0.3953], ["O", 0.3567, 0.1763, 0.3174], ["O", 0.9359, 0.89, 0.2192], ["O", 0.8185, 0.2726, 0.4903], ["Al", 0.4391, 0.3075, 0.9727], ["Zr", 0.7363, 0.1255, 0.4205], ["Al", 0.25, 0.2242, 0.5429], ["Zr", 0.6613, 0.6551, 0.6876], ["O", 0.5979, 0.5479, 0.2116], ["O", 0.9099, 0.7315, 0.375], ["O", 0.6535, 0.2537, 0.7885], ["O", 0.3131, 0.671, 0.0951], ["N", 0.897, 0.1697, 0.2653], ["O", 0.9192, 0.7808, 0.9722], ["O", 0.244, 0.079, 0.4697], ["O", 0.6385, 0.5246, 0.8124], ["O", 0.4198, 0.2889, 0.8042], ["O", 0.0871, 0.0207, 0.321], ["Al", 0.2035, 0.3663, 0.0985], ["Al", 0.7637, 0.1394, 0.1792], ["Al", 0.9484, 0.5099, 0.0528], ["Zr", 0.7729, 0.849, 0.3314], ["O", 0.2777, 0.4655, 0.1895], ["O", 0.1369, 0.2451, 0.1822], ["O", 0.4923, 0.6905, 0.7687], ["O", 0.8125, 0.4984, 0.3249], ["N", 0.8588, 0.2472, 0.867], ["O", 0.7549, 0.7764, 0.1607], ["Al", 0.5097, 0.583, 0.8794], ["Al", 0.4164, 0.0918, 0.445], ["O", 0.0962, 0.1023, 0.8698], ["O", 0.6433, 0.8364, 0.6714], ["Al", 0.1018, 0.5233, 0.8682], ["Zr", 0.4618, 0.8471, 0.6491], ["Zr", 0.7314, 0.4373, 0.1621], ["Zr", 0.7863, 0.4282, 0.8669], ["O", 0.4065, 0.2108, 0.5536], ["O", 0.2059, 0.4514, 0.7952], ["O", 0.2031, 0.9835, 0.6872], ["O", 0.4217, 0.954, 0.5192]]}, "structure_after_r2scan": {"lattice_angstrom": [[11.724, 0.051, 0.046], [0.051, 10.996, -0.189], [0.046, -0.189, 11.407]], "sites_fractional": [["O", 0.4574, 0.3457, 0.1328], ["Al", 0.483, 0.025, 0.9238], ["Al", 0.6555, 0.9417, 0.7891], ["Al", 0.2154, 0.1114, 0.3249], ["Zr", 0.8064, 0.2136, 0.6874], ["O", 0.2382, 0.0428, 0.1751], ["O", 0.019, 0.0466, 0.0591], ["O", 0.4652, 0.6736, 0.534], ["Zr", 0.301, 0.877, 0.1007], ["N", 0.6054, 0.9159, 0.9418], ["O", 0.216, 0.8427, 0.9402], ["Zr", 0.5217, 0.1814, 0.6959], ["Al", 0.9639, 0.5715, 0.3352], ["O", 0.5635, 0.1264, 0.3866], ["O", 0.6805, 0.2587, 0.233], ["O", 0.0482, 0.4281, 0.29], ["O", 0.9503, 0.4993, 0.8888], ["O", 0.1111, 0.5046, 0.024], ["O", 0.7962, 0.5491, 0.037], ["Al", 0.2135, 0.9215, 0.5483], ["Zr", 0.8296, 0.4481, 0.5139], ["Zr", 0.5634, 0.5906, 0.3991], ["Al", 0.9887, 0.2973, 0.214], ["Al", 0.897, 0.768, 0.1191], ["O", 0.2387, 0.8243, 0.4194], ["O", 0.0599, 0.8821, 0.5351], ["Zr", 0.1677, 0.8297, 0.7835], ["O", 0.7657, 0.105, 0.0271], ["O", 0.7231, 0.0077, 0.2634], ["Al", 0.9356, 0.7439, 0.8301], ["O", 0.8111, 0.9691, 0.4766], ["Zr", 0.9117, 0.9536, 0.6305], ["O", 0.0737, 0.6731, 0.8049], ["O", 0.6853, 0.3546, 0.0102], ["O", 0.6441, 0.749, 0.3766], ["O", 0.2826, 0.7928, 0.6396], ["Zr", 0.6021, 0.824, 0.086], ["N", 0.7925, 0.0168, 0.7685], ["Zr", 0.3041, 0.658, 0.4626], ["O", 0.5315, 0.1742, 0.9679], ["Zr", 0.9108, 0.0814, 0.9058], ["O", 0.9911, 0.4958, 0.4886], ["Al", 0.6823, 0.2085, 0.9416], ["Zr", 0.4363, 0.5447, 0.136], ["O", 0.5364, 0.6663, 0.0269], ["O", 0.4597, 0.8846, 0.1597], ["O", 0.3424, 0.0205, 0.9776], ["N", 0.2723, 0.2807, 0.9665], ["Zr", 0.0686, 0.831, 0.3567], ["Al", 0.1068, 0.1245, 0.7183], ["O", 0.1723, 0.2669, 0.4256], ["O", 0.4397, 0.475, 0.9568], ["O", 0.2362, 0.5012, 0.4906], ["O", 0.9092, 0.3802, 0.1154], ["O", 0.1579, 0.8109, 0.1915], ["Al", 0.9902, 0.0362, 0.2107], ["Zr", 0.1682, 0.6274, 0.1687], ["O", 0.9958, 0.8849, 0.7796], ["O", 0.6856, 0.5592, 0.5387], ["O", 0.4026, 0.6173, 0.3187], ["O", 0.825, 0.6948, 0.7406], ["O", 0.9742, 0.6318, 0.1634], ["N", 0.9665, 0.121, 0.6514], ["O", 0.1179, 0.6414, 0.3416], ["Zr", 0.188, 0.1179, 0.0175], ["O", 0.6656, 0.1456, 0.5892], ["O", 0.2058, 0.2386, 0.6837], ["Al", 0.1221, 0.422, 0.4279], ["Zr", 0.5057, 0.2731, 0.2864], ["Al", 0.2712, 0.3232, 0.8066], ["N", 0.5013, 0.0098, 0.7577], ["O", 0.8154, 0.41, 0.6892], ["O", 0.5295, 0.4042, 0.3985], ["O", 0.3638, 0.1642, 0.3247], ["O", 0.9375, 0.8845, 0.2257], ["O", 0.8191, 0.2721, 0.4933], ["Al", 0.4351, 0.309, 0.9706], ["Zr", 0.7327, 0.1265, 0.4193], ["Al", 0.2606, 0.217, 0.5405], ["Zr", 0.6687, 0.651, 0.6945], ["O", 0.5966, 0.5397, 0.2173], ["O", 0.9132, 0.7262, 0.3828], ["O", 0.6533, 0.2565, 0.7928], ["O", 0.3168, 0.6818, 0.0956], ["N", 0.9011, 0.1673, 0.255], ["O", 0.9146, 0.78, 0.9741], ["O", 0.2554, 0.0612, 0.4781], ["O", 0.6464, 0.533, 0.8275], ["O", 0.4191, 0.294, 0.7973], ["O", 0.0871, 0.0218, 0.3284], ["Al", 0.2002, 0.376, 0.0777], ["Al", 0.7692, 0.1335, 0.1776], ["Al", 0.948, 0.5155, 0.0479], ["Zr", 0.7766, 0.8407, 0.3381], ["O", 0.2704, 0.473, 0.177], ["O", 0.1219, 0.2574, 0.1412], ["O", 0.4984, 0.6902, 0.7729], ["O", 0.8208, 0.4951, 0.3282], ["N", 0.8541, 0.2473, 0.8683], ["O", 0.754, 0.7741, 0.165], ["Al", 0.5162, 0.5909, 0.8894], ["Al", 0.4283, 0.0803, 0.4445], ["O", 0.0869, 0.1267, 0.8692], ["O", 0.641, 0.8308, 0.6684], ["Al", 0.0951, 0.528, 0.86], ["Zr", 0.4631, 0.8416, 0.6484], ["Zr", 0.7373, 0.4413, 0.1653], ["Zr", 0.7869, 0.4292, 0.8756], ["O", 0.41, 0.2031, 0.5575], ["O", 0.2062, 0.4603, 0.7928], ["O", 0.191, 0.9922, 0.6934], ["O", 0.4476, 0.9416, 0.5132]]}, "run_times": ["r²SCAN and HSE06 on the channel's crystal in our DFT code (8 atoms): 8 s on 16 vCPUs (Intel Xeon).", "melt, quench and vibrations of the glass with PET-MAD, 6 runs (112 atoms): 887 to 1,583 s each on 4 vCPUs (AMD EPYC, Intel Xeon).", "r²SCAN relaxation of the glass in our DFT code, 6 runs (112 atoms): 114 to 957 s each on 16 vCPUs (AMD EPYC).", "levels of the glass in our DFT code, once with HSE06 and twice with dielectric-dependent PBE0, 6 runs (112 atoms): 192 to 459 s each on 16 vCPUs (AMD EPYC, Intel Xeon).", "melt and quench of the insulator on the channel with PET-MAD, 10 runs (286 atoms): 1,195 to 3,772 s each on 16 vCPUs (AMD EPYC).", "r²SCAN relaxation of the stack in our DFT code, 10 runs (382 atoms): 178 to 679 s each on 16 vCPUs (AMD EPYC, Intel Xeon)."]}